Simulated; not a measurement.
{"formula": "BaO", "space_group": "Fm-3m", "property": "phonon-limited carrier mobility", "of": {"carriers": "electrons"}, "method": {"name": "Iterated Boltzmann equation with all phonons and electron–phonon matrix elements in PBEsol at the structure given, dipoles and quadrupoles included, on bands that our own script fitted to HSE06's, without spin–orbit coupling", "program": "ABINIT 10.8.3, and our DFT code for HSE06's bands", "known_error": "It leaves out defects, dopants, polarons and two-phonon scattering, and in our tests ten mobilities of crystals without oxygen came out 0.7 to 3.2 times those measured, and those of KTaO₃'s and anatase's electrons, which lie in bands of d states, five and eight times."}, "notes": ["The remaining notes are on the crystal's structure and ground state.", "The gap in r²SCAN is typically 20 to 30% too narrow, by our tests."], "caution": "Some of these results are doubtful; see the notes after them.", "structure": {"cell": {"a": 5.544}, "sites": [["Ba", "4a", 0, 0, 0], ["O", "4b", 0.5, 0.5, 0.5]], "relaxed_in": "r²SCAN", "starting_structure": "a measured one from the Crystallography Open Database"}, "values": {"drift_mobility_300K_cm2_per_V_s": 45, "weighted_mobility_300K_cm2_per_V_s": 56, "diffusion_coefficient_300K_cm2_per_s": 1.2, "momentum_relaxation_time_300K_fs": 13, "acoustic_branches_share_of_resistance_to_nearest_5_percent": 5, "conductivity_mass_300K_in_electron_masses": 0.51, "density_of_states_mass_of_all_valleys_300K_in_electron_masses": 1.2, "effective_density_of_states_300K_1e19_per_cm3": 3.1, "modelled_seebeck_coefficient_at_1e18_per_cm3_300K_microvolt_per_K": -460, "modelled_highest_power_factor_300K_microwatt_per_cm_K2": 5.9, "electronic_permittivity": 3.7, "static_permittivity": null, "highest_phonon_energy_meV": 50}, "measured": ["The measured static permittivity is 34, from 248 to 333 K, by dielectric measurement (quoted by Young and Frederikse, Journal of Physical and Chemical Reference Data, 1973).", "The measured electronic permittivity is 3.83 (quoted on the web site homepages.ucl.ac.uk).", "A static permittivity can change greatly with temperature where a phonon is soft."], "ground_state": {"method": "r²SCAN", "program": "our DFT code", "energy_above_hull_meV_per_atom": 0, "magnetic_order": "none"}, "notes_on_the_results": {"notes": ["The electrons lie in three valleys at X.", "The permittivities are PBEsol's, with its gap widened by 1.36 eV, as much as HSE06 widens it between PBEsol's edges. 1/ε∞ − 1/ε₀, together with the polar phonons' energy, sets how strongly those of long wavelength scatter. At shorter wavelengths the scattering keeps more of PBEsol's own screening.", "The Seebeck coefficient and the power factor are from a model with these carriers alone, in which the conductivity is a power of the energy, fitted to the Boltzmann equation's solution. The power factor is the highest within the doping that the model covers, at about 3 × 10¹⁹ per cm³. The model leaves out scattering by dopants, screening by their carriers, and phonon drag. In our tests on 19 samples of seven crystals, within the doping that it covers, it gave 0.3 to 1.4 times the measured Seebeck coefficients, and typically 0.8 times. It gave 1.2 to 6 times four measured power factors. Whether a crystal with so wide a gap can be doped that far isn't calculated.", "With PBEsol's own bands (conductivity mass 0.52 mₑ) and electronic permittivity (4.2), the mobility would be about the same. With a third as many wavevectors for the carriers, the mobility changes by under 2%.", "The Fröhlich coupling constant is roughly 3, by the highest phonon alone, so the electrons are polarons that are heavier than their bands say, and these lowest-order rates of scattering are rough.", "The static permittivity comes out at about 160, and is too unsure to be among the values.", "So large a static permittivity rests on soft harmonic phonons, in a functional that didn't relax the structure, and may be far off. Seven such crystals got 0.5 to 4.7 times their measured values, and typically 1.2 times."]}, "run_times": {"this_property": ["ABINIT, PBEsol search for band valleys with its ground state (2 atoms): 61 s on 32 vCPUs (AMD EPYC).", "ABINIT, PBEsol DFPT electron–phonon coupling with its ground state and iterative Boltzmann mobilities (2 atoms, 4×4×4 q-mesh, k-meshes up to 50×50×50 near the band edge): 7.9 min on 32 vCPUs (Intel Xeon)."]}}